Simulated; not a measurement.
{"formula": "RbScVBr6", "space_group": "P-31c", "property": "magnetic ground state among collinear orders", "method": {"name": "r²SCAN+U+rVV10 (U = 1 eV on V)", "program": "dft", "known_error": "On oxides and halides with a U in our tests, it told rightly whether a magnet has a net moment or is an antiferromagnet in 158 of 184, missed measured ordered moments by 0.3 μB on average, and gave an order to 10 of 11 that really have none. Its competing phases and elements may have used any of our builds. Put on one zero, their energies agreed within 0.13 meV per atom in nine of ten, but about one magnetic run in fifty ended in another state."}, "notes": ["The moments are spins alone, and a site's is that within a sphere whose radius is about 0.4 of its atom's shortest bond.", "In our tests on five chlorides and bromides, the gap in r²SCAN with a U was up to 1.5 eV too narrow."], "caution": "Some of these results are doubtful; see the notes after them.", "structure": {"cell": {"a": 6.788, "c": 15.26}, "sites": [["Rb", "2b", 0, 0, 0], ["Sc", "2c", "1/3", "2/3", 0.25], ["V", "2d", "2/3", "1/3", 0.25], ["Br", "12i", 0.0003, 0.3637, 0.6503]], "relaxed_in": "r²SCAN+U+rVV10 (U = 1 eV on V)", "starting_structure": "a calculated one from the Alexandria database"}, "values": {"magnetic_order": "ferromagnetic", "kind_of_order_is_decided_in_this_method": false, "net_moment_μB_per_formula_unit": 3.0, "magnetisation_T": 0.11, "site_moments_μB": {"V": 2.58}, "list_of_orders": [{"order": "spins opposed in none of the V–V pairs at 6.79 Å and all at 8.58 Å", "energy_meV_per_magnetic_atom": 0.0}, {"order": "spins opposed in none of the V–V pairs at 6.79 Å and half at 8.58 Å", "energy_meV_per_magnetic_atom": 0.0}, {"order": "parallel spins", "energy_meV_per_magnetic_atom": 0}, {"order": "spins opposed in 2/3 of the V–V pairs at 6.79 Å and 1/3 at 8.58 Å", "energy_meV_per_magnetic_atom": 0.5}]}, "ground_state": {"method": "r²SCAN+U+rVV10", "program": "dft", "energy_above_hull_meV_per_atom": 35}, "notes_on_the_results": {"notes": ["By their coarse meshes of k-points, the list's energies can be several meV off.", "The lowest orders that were compared lie within 1 meV per magnetic atom of each other, so in this method the crystal would order only below about 10 K, if at all, unless other pairs of spins couple more strongly.", "The magnetic order is undecided, since the lowest states are too close to rank with confidence. One of them has opposed spins and no net moment, and the values are for another.", "This is the lowest state found from seven collinear starts. The list's distances and energies, per V, are from rougher runs with fewer k-points, on the structure relaxed from parallel spins. With the full k-points, and relaxed only where that promised a gain, the best other state lies within 0.1 meV per V of it. The list leaves out further states, from +0.5 up."]}}